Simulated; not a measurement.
{"formula": "Sc5Au3", "space_group": "P6_3/mcm", "property": "electric field gradients and quadrupole couplings", "method": {"name": "r²SCAN", "program": "dft", "known_error": "These runs use's own PAW data, which differ from the ground state's."}, "notes": ["The gradients are for atoms at rest. Vzz is the tensor's principal value of largest size. A coupling is the size of eQVzz/h, for the isotope's tabulated quadrupole moment Q (Stone, IAEA, INDC(NDS)-0833, 2021). A site's number counts its element's sites in the structure's order.", "Spin–orbit coupling is left out, which can move the gradients at and beside Au. In our tests it moved some heavy elements' by next to nothing, and Bi's in Bi₂Se₃ by over half."], "caution": "Some of these results are doubtful; see the notes after them.", "values": {"sites": {"Sc1": {"Vzz_1e21_V_per_m2": 4.26, "asymmetry": 0.0, "isotope": "45Sc", "quadrupole_coupling_size_MHz": 22.7, "highest_NQR_line_MHz": 4.86}, "Sc2": {"Vzz_1e21_V_per_m2": -2.66, "asymmetry": 0.58, "isotope": "45Sc", "quadrupole_coupling_size_MHz": 14.2, "highest_NQR_line_MHz": 2.93}, "Au": {"Vzz_1e21_V_per_m2": 14.8, "asymmetry": 0.55, "Vzz_axis": "along c", "isotope": "197Au", "quadrupole_coupling_size_MHz": 195, "highest_NQR_line_MHz": 102}}}, "structure": {"cell": {"a": 8.269, "c": 5.588}, "sites": [["Sc", "4d", "1/3", "2/3", 0], ["Sc", "6g", 0.2428, 0, 0.25], ["Au", "6g", 0.6023, 0, 0.25]], "relaxed_in": "r²SCAN", "starting_structure": "a calculated one from the Alexandria database"}, "ground_state": {"method": "r²SCAN", "program": "dft", "energy_above_hull_meV_per_atom": 62, "magnetic_order": "none"}, "notes_on_the_results": {"notes": ["By Löwdin's projections in the DFT code, Au's d orbitals hold 9.55 electrons, and dxy + dx²−y² − (dxz + dyz)/2 − dz² is −0.03, with z along the axis of Vzz. These counts move charge from anions to cations, so they compare only between sites with like neighbours, and to about 0.03 electron. A positive imbalance makes Vzz more positive, but uneven p orbitals, which aren't counted, often outweigh it.", "The gradient at Au is less sure than the known error says. Those of linear gold(I) were 11 to 38% too small, and those of square-planar gold(III) up to 1.9 mm/s off, most of all where the measured one is near zero.", "At Sc1 and Sc2, a coarser mesh of k-points may change the gradient by up to a quarter, or by 0.04 × 10²¹ V/m² where it is small."]}, "run_times": {"this_property": ["r²SCAN single point with electric field gradients (16 atoms, 768 k-points): 1.9 min on 4 vCPUs (Intel Xeon).", "r²SCAN single point with electric field gradients on a coarser k-mesh as a check (16 atoms, 324 k-points): 72 s on 4 vCPUs (Intel Xeon).", "r²SCAN single point (16 atoms, 324 k-points): 86 s on 4 vCPUs (Intel Xeon).", "Together these used 18 vCPU-minutes."]}}